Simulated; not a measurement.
{"formula": "Cu2MgSiS4", "space_group": "Pmn2_1", "property": "relaxed structure and ground state", "method": {"name": "BEEF-vdW", "program": "VASP 6.6.1", "in_general": "The crystal is relaxed with density functional theory in VASP, a plane-wave PAW code, using BEEF-vdW, a nonlocal van der Waals functional that was trained on molecules, solids and surfaces, with spin. DFT starts from a learned potential's guess (PET-MAD or PET-OMat) where that lies near the starting structure, and from the starting structure too where the guess goes far. A few collinear magnetic orders are tried wherever a moment survives, and the relaxation keeps the starting symmetry unless such an order lowers it. All this is at 0 K, for perfectly ordered crystals, without zero-point energy, spin–orbit coupling or a Hubbard U. VASP gives the energies, forces and stresses, and our own optimiser moves the atoms and the cell, with the stress corrected for the finite cutoff."}, "values": {"volume_Å3_per_atom": 19.42, "density_g_per_cm3": 3.29, "formation_energy_eV_per_atom": -0.729, "band_gap_eV": 1.73, "least_direct_gap_eV": 1.73, "magnetic_order": "none"}, "structure": {"cell": {"a": 7.615, "b": 6.519, "c": 6.257}, "sites": [["Cu", "4b", 0.2477, 0.1773, 0], ["Mg", "2a", 0, 0.3469, 0.4883], ["Si", "2a", 0, 0.6774, 0.9906], ["S", "2a", 0, 0.363, 0.8853], ["S", "2a", 0, 0.6924, 0.3347], ["S", "4b", 0.2284, 0.8357, 0.8711]], "relaxed_in": "BEEF-vdW", "starting_structure": "a measured one from the Crystallography Open Database", "before_relaxation": {"space_group": "Pmn2_1", "cell": {"a": 7.563, "b": 6.448, "c": 6.179}, "sites": [["Cu", "4b", 0.2474, 0.1775, 0], ["Mg", "2a", 0, 0.3456, 0.4927], ["Si", "2a", 0, 0.6773, 0.9934], ["S", "2a", 0, 0.3632, 0.8857], ["S", "2a", 0, 0.6917, 0.3361], ["S", "4b", 0.2286, 0.8357, 0.8725]]}}, "measured": ["Measured at an unlisted temperature: a = 7.563 Å, b = 6.448 Å and c = 6.179 Å (Liu et al., Journal of Solid State Chemistry, 2013; COD 1562593). The relaxed volume is 3.1% larger. In the measured cell, the relaxed fractional coordinates put every atom within 0.02 Å of its measured place."], "notes_on_the_results": {"notes": ["Relaxed Cu₂MgSiS₄: space group Pmn2_1, 16 atoms in the primitive cell, 19.42 Å³ per atom, 3.29 g/cm³", "Neighbours: Cu has 4 S at 2.33 to 2.37 Å [CuS₄ tetrahedron, angles 104 to 113°]. Mg has 4 S (1 at 2.45, 1 at 2.49 and 2 at 2.50 Å) [MgS₄ tetrahedron]. Si has 4 S (2 at 2.15 and 2 at 2.16 Å) [SiS₄ tetrahedron]. S1 has 1 Si at 2.15 Å, 2 Cu at 2.35 Å and 1 Mg at 2.49 Å. S2 has 1 Si at 2.15 Å, 2 Cu at 2.34 Å and 1 Mg at 2.45 Å. S3 has 1 Si at 2.16 Å, 2 Cu at 2.33 and 2.37 Å and 1 Mg at 2.50 Å. The shortest Cu–Mg distance is 3.65 Å, Cu–Si 3.74 Å, Cu–Cu 3.77 Å and Mg–Si 3.79 Å.", "Formation energy: −0.729 eV per atom, from fcc Cu (space group Fm-3m), hcp Mg (space group P6_3/mmc), Si (space group Fd-3m) and orthorhombic S₈ (space group Fddd).", "Magnetism: no moments survive from a start with parallel spins.", "Band gap (BEEF-vdW): 1.73 eV, direct, at Γ."]}, "run_times": {"this_calculation": ["VASP, BEEF-vdW single point, 2 runs (16 atoms): 62 s (3×3×3 k-mesh, spin-polarised, light settings) and 2.3 min (72 k-points) on 32 vCPUs (AMD EPYC).", "The learned potential PET-OMat, finite-difference Hessian to precondition DFT's relaxation (16 atoms): 13 s on 4 vCPUs (AMD EPYC).", "VASP, BEEF-vdW relaxation (16 atoms, 3×3×3 k-mesh, 4 steps): 2.4 min on 32 vCPUs (AMD EPYC).", "VASP, BEEF-vdW single point with band energies (16 atoms, 36 k-points, bands at 59 k-points): 97 s on 32 vCPUs (AMD EPYC).", "Together these used 3.9 vCPU-hours."]}}